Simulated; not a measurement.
{"formula": "SrAu2S2", "space_group": "I4_1/amd", "property": "point defect", "of": {"defect": "interstitial S"}, "method": {"name": "HSE06 supercell at one k-point, with the atoms held where r²SCAN+rVV10 left them after a search in PBEsol, and corrected for its size", "program": "VASP 6.6.1, with our DFT code for the band gap and the permittivities, and pydefect 0.10.1 for the correction"}, "notes": ["Charges from 0 to −2 were calculated, in a supercell of 50 atoms whose images lie 11.6 Å apart. There, at one mean-value k-point, away from Γ, VASP relaxed nine defect structures with PBEsol, and then, with r²SCAN+rVV10, the best at each charge that the defect held. A relaxation stops, often at its first step in the second functional, once it is predicted to gain under 4 meV more in the first or 8 meV in the second, and that gain is counted. One that runs out of steps may have up to 50 meV left. The size correction (after Kumagai and Oba) uses a static permittivity of 10.6 to 13.2 by axis.", "Only its likeliest places were calculated, so a lower one may have been missed. Only the nearest neighbours are listed, so longer bonds may be left out.", "The remaining notes are on the crystal's structure and ground state.", "The gap in r²SCAN+rVV10 is typically 20 to 30% too narrow, by our tests.", "With spin–orbit coupling a gap in r²SCAN+rVV10 is usually too narrow, so it needn't be nearer the real one than the gap without."], "caution": "Some of these results are doubtful; see the notes after them.", "structure": {"origin_choice": 2, "cell": {"a": 6.139, "c": 12.59}, "sites": [["Sr", "4a", 0, 0.75, 0.125], ["Au", "8d", 0, 0, 0.5], ["S", "8e", 0, 0.25, 0.1123]], "relaxed_in": "r²SCAN+rVV10", "starting_structure": "a calculated one, made by putting other elements into a structure from the Materials Project or the Crystallography Open Database and relaxing it with the learned potential PET-OMat"}, "values": {"host_band_gap_eV": 2.43, "stable_charges": [0, -2], "further_charges_may_be_stable": true, "transition_levels": [{"charges": "0/-2", "above_valence_band_eV": 2.18, "below_conduction_band_eV": 0.25}]}, "ground_state": {"method": "r²SCAN+rVV10", "program": "our DFT code", "energy_above_hull_meV_per_atom": 6, "magnetic_order": "none"}, "notes_on_the_results": {"notes": ["VASP then ran HSE06 on four of the defect's structures and on the perfect cell, with the atoms held. Those are the states that were stable in r²SCAN or might become so, and the hybrid hasn't tested any other charge. The valence-band top is the perfect cell's highest level, moved by r²SCAN's step from its k-point to the true top, and the gap of 2.4 eV is HSE06's by our DFT code. These values leave out spin–orbit coupling, which narrows the ground state's gap by 0.19 eV.", "As the Fermi level rises through the gap, the defect's charge goes from 0 to −2. (0/−2) lies 2.18 eV above the valence-band top and 0.25 eV below the conduction-band bottom. It takes more than one electron at once (negative U), and there the charge −1 lies 0.47 eV higher. No positive state was found to be stable in the gap.", "Counting from the valence-band top, the study from r²SCAN+rVV10's energies, in the same gap, has (0/−2) at 2.04 eV.", "At a charge of −2, it has 2 Au at 2.33 to 2.68 Å and 2 Sr at 2.88 to 2.92 Å, and one Au atom has moved 1.3 Å away from it. At a charge of 0, it has 1 S at 2.15 Å and 1 Au at 2.26 Å, and one S atom has moved 1.1 Å away from it.", "At a charge of −2 at least one starting structure didn't settle, or rearranged the whole cell, and is left out. No run was made at a positive charge, since the search stops where PBEsol shows no level of the defect's own for more holes, so such a state isn't ruled out. That near the conduction-band bottom, and at so high a charge, (0/−2) may not lie in the gap at all, given the error of the correction for the cell's size.", "HSE06 often makes so wide a gap too narrow, by a few tenths of an eV or, in the widest, by over 2 eV, so levels may lie further from one edge or both than is given, and one just inside the true gap may be missed."], "on_the_method": {"known_error": "This sort of defect wasn't checked systematically, but donors' levels deeper than 0.1 eV were 0.3 eV from measured ones on average, and anion vacancies' 0.5 eV."}}, "run_times": {"this_property": ["Our DFT code, r²SCAN single point, 2 runs (10 atoms): 11 s (36 k-points) and 11 s (144 k-points) on 4 vCPUs (AMD EPYC).", "Our DFT code, r²SCAN single point with band energies, 2 runs (10 atoms, 36 k-points): 9 s (bands at 19 k-points) and 16 s (bands at 49 k-points) on 4 vCPUs (AMD EPYC).", "Our DFT code, HSE06 single point with band energies (10 atoms, 75 k-points, bands at 2 k-points): 58 s on 16 vCPUs (AMD EPYC).", "Our DFT code, r²SCAN single point with band energies (10 atoms, 75 k-points, bands at 4 k-points): 7 s on 4 vCPUs (AMD EPYC).", "Our DFT code, r²SCAN DFPT Γ-point phonons, permittivity and Born charges with their ground state (10 atoms, 75 k-points, further k-points of its own for the field's response): 44 s on 16 vCPUs (AMD EPYC).", "pydefect, finite-size charge corrections, 16 runs: 2 to 4 s each on 4 vCPUs, summing to 38 s.", "Its runs, timed or not, include those on the perfect crystal, and the semilocal search for the defect's structures."]}}